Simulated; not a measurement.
{"formula": "Ba6Pt2Au", "space_group": "P-31m", "property": "optical response and colour of a metal", "method": {"name": "r²SCAN+rVV10", "program": "dft", "known_error": "In our tests on 21 metals, its reflectance near 633 nm missed the measured one by 4 percentage points in the median, but by 19 to 28 in copper, TiN and AuAl₂, and in an earlier test by 38 in VN."}, "notes": ["The spectrum is that of independent particles, without local fields or spin–orbit coupling. The free electrons' damping isn't calculated, but taken as 0.1 eV. The transitions between bands are smeared by 0.1 eV, and their lifetimes, which would smooth peaks and dips, are left out.", "A reflectance is a flat surface's at normal incidence, and the colour is that of its mirror reflection in daylight. They and ε are means over polarisations. The film is free-standing and has that mean ε, and the sunlight is AM1.5G. The sphere is far smaller than the wavelength, and a value for a range is a mean over photon energy. The dip is the lowest clear local minimum from 390 to 750 nm, and its place is only rough.", "Local fields would change ε most for light polarised perpendicular to its layers.", "The lowest plasmon is taken as the first energy at which ε₁ rises through zero with an ε₂ under 2, or under 5 if that zero is sharp. The strongest peak of energy loss can lie far higher."], "values": {"unscreened_plasma_energy_of_free_electrons_eV": 2.69, "least_unscreened_plasma_energy_over_polarisations_eV": 2.57, "polarisation_of_plasmon_and_onset": "along c", "lowest_plasmon_eV": 5.68, "interband_onset_eV": null, "reflectance_percent": {"450 nm": 35, "550 nm": 50, "633 nm": 56, "650 nm": 56}, "permittivity_at_633_nm": {"ε1": -5.2, "ε2": 8.1}, "dip_in_reflectance": {"wavelength_nm": 410, "reflectance_percent": 11}, "interband_ε2": {"0.5 eV": 22, "0.75 eV": 19, "1 eV": 20, "1.25 eV": 19, "1.5 eV": 15, "2 eV": 7.4, "3 eV": 1.9, "5 eV": 3.8}, "plasmonic_quality_−ε1/ε2_at_633_nm": 0.64, "colour_CIELAB": {"L*": 77, "a*": -6, "b*": 19, "C*": 20}, "sunlight_absorbed_by_an_opaque_piece_percent": 49, "daylight_through_a_10_nm_film_percent": 54, "width_of_hyperbolic_range_eV": 0.0, "absorption_of_a_small_sphere_in_water_um2_per_um3": {"400 to 700 nm": 43, "700 to 1350 nm": 9.0}, "mean_interband_ε2_from_800_to_2500_nm": 19}, "structure": {"cell": {"a": 7.957, "c": 7.546}, "sites": [["Ba", "6k", 0.3461, 0, 0.2265], ["Pt", "2c", "1/3", "2/3", 0], ["Au", "1a", 0, 0, 0]], "relaxed_in": "r²SCAN+rVV10", "starting_structure": "a calculated one from the Alexandria database"}, "ground_state": {"method": "r²SCAN+rVV10", "program": "dft", "energy_above_hull_meV_per_atom": 5, "magnetic_order": "none"}, "notes_on_the_results": {"notes": ["The free electrons' plasma energy is 2.69 eV (2.6 across c and 2.9 along c). The plasmon is given for light polarised along c, where the crystal conducts best. That polarisation's ε₁ first rises through zero at 2.69 eV, but with an ε₂ of 2.1 that is too damped to count as a plasmon. With such a loss a zero counts only if its width is under a fifth of its energy, and this one's width is 0.85 eV. The lowest zero that is sharp, or has little loss, is the plasmon at 5.68 eV. By axis, the lowest plasmons are: 2.93 eV (a zero at 0.78 eV is too damped) across c and 5.68 eV (a zero at 2.69 eV is too damped) along c.", "Up to 8 eV, the mean ε₂ of the transitions between bands has a local peak of 7.5 at 4.3 eV. For light polarised along c, the ε₂ of the transitions between bands is already over 1 at 0.3 eV, the lowest energy that is looked at, so no onset is given. A clear window, in which it stays under 1 just above the plasmon, is looked for only where the plasmon lies under 5 eV.", "At 633 nm, depending on the polarisation, it reflects 58% across c and 52% along c, a contrast of 6 points.", "Between 0.5 and 5 eV, a small sphere of it in water absorbs with its most prominent peak at 2.65 eV, where its cross-section for each volume is 77 μm² per μm³ and ε is −2.7 + 2.7i for the polarisation that absorbs most. By 5 eV that cross-section has risen further, to 104. The sphere's plasmon needs ε₁ near −3.5 and a small ε₂.", "From 6.98 eV to 7.67 eV, ε₁ is negative for one polarisation and positive for another, and that is the widest of several such stretches. But to count as hyperbolic it has to be larger in size than ε₂ in both, and no such range is 0.05 eV wide. Within that stretch it comes nearest at 7.56 eV, where ε is 0.23 + 2.0i across c and −0.13 + 1.6i along c."]}, "run_times": {"this_property": ["r²SCAN+rVV10 single point with independent-particle optics (9 atoms, 150 k-points, 207 bands, k·p interpolation between the k-points): 2.3 min on 4 vCPUs (AMD EPYC)."]}}